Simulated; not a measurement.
{"formula": "Bi2Se3", "space_group": "R-3m", "property": "a dopant's or impurity's charge states, levels and formation energy", "of": {"defect": "Ag on Bi's site"}, "series": ["Guests on Bi's site in Bi2Se3 (R-3m)", "Ag on Bi's site in different crystals"], "results": {"r²SCAN+rVV10": {"method": {"name": "r²SCAN+rVV10 supercell at one k-point, searched from several starting structures in PBEsol, corrected for its size, and set against HSE06's band edges, with the energies of the states that are stable or nearly so from a larger supercell of 95 atoms at four k-points", "program": "VASP 6.6.1 for the supercells and the alignment of the band edges, and our DFT code for the host's permittivities, gap in HSE06 and competing phases, with our own scripts for the search, the relaxations and the size correction", "known_error": "As it's run here, against 33 measured levels of 4d and 5d metals on a site (21 in Si or Ge), this method was 0.18 eV off on average, or 14% of the gap (35% at worst), and mostly too high, where guessing mid-gap is 26% off. Any that it didn't find in the gap (5) count as at its edge. That passed our mark. For impurities of all sorts it missed our pass mark in Ge, since it lacked over a fifth of the levels and it often mistook the change from one guest to another: 29 levels were 24% of the gap off on average, and mostly too high. The tests of the method as it's run here weren't blind: the calculation, and our rules for which values count, were refined after results on those cases had been seen, though nothing was fitted to them. Formation energies were checked only for 8 interstitial 3d metals in Si, and were 0.43 eV (16%) from measured ones on average, and mostly too low.", "formation_energies": "They are VASP's, all lowered by 0.01 eV, which is our DFT code's difference from it on single points at a charge of −2, each with its own elements. That is because VASP's PAW files here are lighter."}, "values": {"host_band_gap_in_HSE06_eV": 0.81, "stable_charges": [0, -1, -2], "further_charges_may_be_stable": true, "transition_levels": [{"charges": "0/-1", "above_valence_band_eV": null, "below_conduction_band_eV": null}, {"charges": "-1/-2", "above_valence_band_eV": 0.06, "below_conduction_band_eV": 0.75}], "formation_energy_with_fermi_level_at_valence_band_top_eV": {"0": null, "-1": 1.25, "-2": 1.31}, "formation_energy_with_fermi_level_in_mid_gap_eV": 0.5, "growth_for_these_energies": {"favours_the_defect": "most", "chemical_potentials_from_elements_at_0_K_eV": {"Ag": -0.21, "Bi": -1.06}, "in_equilibrium_with": ["solid AgSe₂ (structure by analogy)", "solid AgBiSe₂ from the Materials Project"]}, "unpaired_electrons": {"-1": 1, "-2": 0}}, "bader_charges": {"method": "Bader's partition of r²SCAN+rVV10's density in our DFT code, on VASP's structures and spins, in units of e. They are usually much smaller than formal charges.", "by_the_cell's_charge": {"−1": {"guest": 0.43, "atom_that_it_replaces": 1.11, "nearest_neighbours": [{"element": "Se", "count": 6, "mean_charge": -0.73, "in_the_perfect_crystal": -0.78}]}, "−2": {"guest": 0.3, "atom_that_it_replaces": 1.11, "nearest_neighbours": [{"element": "Se", "count": 3, "mean_charge": -0.66, "in_the_perfect_crystal": -0.66}]}}}, "second_code": {"method": "Our DFT code repeated the stable states in r²SCAN+rVV10 as single points on VASP's structures and spins, with its own PAW files and its own energies of the elements. It then searched each for a lower electronic state, with the spin free and the atoms held. The structures, the band edges, any change in a larger supercell and any hydrogen-like estimate are taken from the first calculation, so those aren't checked.", "levels_above_valence_band": {"(−1/−2)": {"VASP_eV": 0.06, "dft_eV": 0.07, "difference_as_percent_of_the_gap": 0.4}}, "formation_energy_from_the_elements_in_mid_gap": {"VASP_eV": 1.36, "dft_eV": 1.35, "difference_as_percent": -0.8}, "search_by_charge": {"−1": "It found no state more than 0.05 eV lower.", "−2": "It found no state more than 0.05 eV lower."}}}, "HSE06": {"method": {"name": "HSE06 supercell at one k-point, with the atoms relaxed from where r²SCAN+rVV10 left them after a search in PBEsol, and corrected for its size, with r²SCAN+rVV10's changes of energy in a larger supercell of 95 atoms at four k-points", "program": "Our DFT code, after the semilocal runs in VASP 6.6.1, with our own scripts for the search, the relaxations and the size correction", "known_error": "As it's run here, against 33 measured levels of 4d and 5d metals on a site (21 in Si or Ge), this method was 0.12 eV off on average, or 10% of the gap (32% at worst), and mostly too high, where guessing mid-gap is 26% off. Any that it didn't find in the gap (6) count as at its edge. That passed our mark. For impurities of all sorts it missed our pass mark in Ge, since it lacked over a fifth of the levels and it often mistook the change from one guest to another: 30 levels were 24% of the gap off on average, and mostly too high. The tests of the method as it's run here weren't blind: the calculation, and our rules for which values count, were refined after results on those cases had been seen, though nothing was fitted to them."}, "values": {"host_band_gap_eV": 0.84, "stable_charges": [0, -1, -2], "further_charges_may_be_stable": true, "transition_levels": [{"charges": "0/-1", "rests_on": "a hydrogen-like model with r²SCAN's band mass", "above_valence_band_eV": 0.0, "below_conduction_band_eV": 0.84, "kind": "shallow acceptor"}, {"charges": "-1/-2", "rests_on": "a hydrogen-like model with r²SCAN's band mass", "above_valence_band_eV": 0.0, "below_conduction_band_eV": 0.84, "kind": "shallow acceptor"}]}}, "DD-RSH-CAM": {"method": {"name": "DD-RSH-CAM supercell at one k-point, with the atoms relaxed from where r²SCAN+rVV10 left them after a search in PBEsol, and corrected for its size, with r²SCAN+rVV10's changes of energy in a larger supercell of 95 atoms at four k-points", "program": "Our DFT code, after the semilocal runs in VASP 6.6.1, with our own scripts for the search, the relaxations and the size correction", "known_error": "As it's run here, against 31 measured levels of 4d and 5d metals on a site (21 in Si or Ge), this method was 0.17 eV off on average, or 13% of the gap (32% at worst), and mostly too high, where guessing mid-gap is 25% off. Any that it didn't find in the gap (6) count as at its edge. That passed our mark. It gave no value for 2 more. For impurities of all sorts it missed our pass mark in Ge, since it lacked over a fifth of the levels and it often mistook the change from one guest to another: 30 levels were 23% of the gap off on average, and mostly too high. The tests of the method as it's run here weren't blind: the calculation, and our rules for which values count, were refined after results on those cases had been seen, though nothing was fitted to them."}, "values": {"host_band_gap_eV": 0.75, "stable_charges": [0, -1, -2], "further_charges_may_be_stable": true, "transition_levels": [{"charges": "0/-1", "rests_on": "a hydrogen-like model with r²SCAN's band mass", "above_valence_band_eV": 0.0, "below_conduction_band_eV": 0.75, "kind": "shallow acceptor"}, {"charges": "-1/-2", "rests_on": "a hydrogen-like model with r²SCAN's band mass", "above_valence_band_eV": 0.0, "below_conduction_band_eV": 0.75, "kind": "shallow acceptor"}]}}}, "agreement": "The functionals r²SCAN+rVV10, HSE06 and DD-RSH-CAM agree that this defect can turn negative (an acceptor level), and that it is stable at a charge of 0, −1 and −2. A level counts here however deep it is, and needn't dope the crystal. Further charges may be stable in each. Of the levels that can be compared, (−1/−2) differs most: r²SCAN+rVV10, HSE06 and DD-RSH-CAM put it 7%, 0% and 0% of the way up their gaps, and differ by 7% of the gap. In HSE06 and DD-RSH-CAM it is taken as shallow, with a hydrogen-like model's depth. Levels that aren't settled in r²SCAN+rVV10 are left out of this comparison, and may differ more. These results aren't independent: the hybrids start from r²SCAN+rVV10's structures and spins, or from each other's, and try no other charge, and r²SCAN+rVV10 takes HSE06's band edges.", "formation_energy_from_the_elements_in_mid_gap": {"about": "The guest comes from its element at 0 K, and any atom that it replaces returns to its own, so no compound limits their chemical potentials. The Fermi level is in the middle of HSE06's gap, and each method has its own lowest charge there. The elements have r²SCAN's structures and magnetic orders in each method, but for weak moments and moves worth under 0.05 eV, and any change that r²SCAN found in a larger supercell is added in each. Unless it's noted otherwise, the r²SCAN and rev-vdW-DF2 values are VASP's, shifted by our DFT code's difference from it on single points in r²SCAN. The HSE06 value comes from the same code and supercells as its levels, with no dispersion forces. The rev-vdW-DF2 value comes from single points in VASP on r²SCAN's structures and spins, at each charge within 0.5 eV of the lowest in r²SCAN. HSE06's and rev-vdW-DF2's formation energies haven't been checked against measurements.", "r²SCAN+rVV10": {"program": "VASP, shifted towards our DFT code", "charge": -2, "energy_eV": 1.35}, "HSE06": {"program": "our DFT code", "charge": -2, "energy_eV": 1.11, "by_charge_with_fermi_level_at_valence_band_top_eV": {"−2": 1.94}}, "rev-vdW-DF2": {"program": "VASP, shifted towards our DFT code", "charge": -2, "energy_eV": 1.46}, "agreement": {"on_the_sign": "they agree", "spread_eV": 0.35, "spread_as_percent_of_the_mean_size": 27}}, "explaining_quantities": {"about": "These are for the first supercell, and the charges that came out stable, except those whose energy is only an estimate. Each functional relaxes from the last one's structure, and stops once it's predicted to gain under 8 meV more (16 in r²SCAN, after its first step), so distances may be a few hundredths of an Å off its own minimum, or still the last one's. One k-point can split bonds that should be equal, by as much as 6% for a soft centre in a narrow gap, and so a splitting of that size doesn't show a real distortion. A guest's move off its site may be false too. Orbitals are Kohn–Sham ones at the supercell's one k-point, which misses the band edges, and count from that functional's own valence-band top with no correction for the cell's charge, so they aren't transition levels. The nearest atoms needn't all be bonded.", "host_band_edges_on_r²SCAN+rVV10's_structure_with_the_mean_potentials_aligned": {"r²SCAN+rVV10": {"valence_band_top_eV": 0.0, "conduction_band_bottom_eV": 0.59}, "HSE06": {"valence_band_top_eV": -0.17, "conduction_band_bottom_eV": 0.64}}, "host_static_permittivity_in_r²SCAN_principal_values": [14.5, 81.7, 81.7], "r²SCAN+rVV10": {"moments_and_shares": "within VASP's atomic spheres", "nearest_atoms_of_the_replaced_atom_Å": {"Se": [2.84, 2.85, 2.86, 3.07, 3.07, 3.07]}, "by_charge": {"-1": {"nearest_atoms_Å": {"Se": [2.7, 2.71, 2.79, 2.81, 2.93, 3.14]}, "guest_off_its_site_Å": 0.16, "largest_move_of_a_host_atom_Å": 0.26, "the_cell's_moment_μB": 1, "moment_on_the_guest_μB": 0.17, "highest_filled_orbital": {"eV": -0.27, "percent_on_the_guest": 10}, "lowest_empty_orbital": {"eV": 0.01, "percent_on_the_guest": 25}}, "-2": {"nearest_atoms_Å": {"Se": [2.59, 2.59, 2.6, 3.79, 3.79, 3.85]}, "guest_off_its_site_Å": 1.03, "largest_move_of_a_host_atom_Å": 0.15, "the_cell's_moment_μB": 0, "highest_filled_orbital": {"eV": -0.3, "percent_on_the_guest": 1}, "lowest_empty_orbital": {"eV": 1.17, "percent_on_the_guest": 0}}}}, "HSE06": {"moments_and_shares": "Hirshfeld's and Voronoi's, in our DFT code", "nearest_atoms_of_the_replaced_atom_Å": {"Se": [2.84, 2.84, 2.85, 3.06, 3.06, 3.07]}, "by_charge": {"-2": {"nearest_atoms_Å": {"Se": [2.6, 2.61, 2.61, 3.81, 3.81, 3.85]}, "guest_off_its_site_Å": 1.03, "largest_move_of_a_host_atom_Å": 0.17, "the_cell's_moment_μB": 0, "highest_filled_orbital": {"eV": -0.3, "percent_on_the_guest": 1}, "lowest_empty_orbital": {"eV": 1.43, "percent_on_the_guest": 0}}}}, "DD-RSH-CAM": {"moments_and_shares": "Hirshfeld's and Voronoi's, in our DFT code", "nearest_atoms_of_the_replaced_atom_Å": {"Se": [2.84, 2.84, 2.85, 3.07, 3.07, 3.07]}, "by_charge": {"-2": {"nearest_atoms_Å": {"Se": [2.62, 2.62, 2.63, 3.8, 3.81, 3.85]}, "guest_off_its_site_Å": 1.02, "largest_move_of_a_host_atom_Å": 0.18, "the_cell's_moment_μB": 0, "highest_filled_orbital": {"eV": -0.33, "percent_on_the_guest": 0}, "lowest_empty_orbital": {"eV": 1.33, "percent_on_the_guest": 0}}}}}, "structure": {"host": {"relaxed_in": "r²SCAN+rVV10", "relaxed_by": "our DFT code", "cell": {"a": 4.145, "c": 29.28}, "sites": [["Bi", "6c", 0, 0, 0.3994], ["Se", "3a", 0, 0, 0], ["Se", "6c", 0, 0, 0.2143]], "starting_structure": "a measured one from the Crystallography Open Database"}, "defect_in_r²SCAN+rVV10": {"supercell_vectors_Å": [[-10.362, 3.589, 0.0], [-4.145, -4.786, -9.76], [-6.217, -5.982, 9.76]], "the_16_nearest_atoms_from_the_guest_by_charge_Å": {"-1": [["Se", -1.89, -1.17, 1.53], ["Se", 1.89, -1.18, 1.54], ["Se", 1.95, 1.05, -1.69], ["Se", -1.97, 1.07, -1.7], ["Se", -0.01, 2.38, 1.71], ["Se", -0.01, -2.52, -1.86], ["Bi", 1.99, 3.5, 0.21], ["Bi", -2.03, 3.5, 0.22], ["Bi", -4.09, -0.07, 0.16], ["Bi", 4.1, -0.08, 0.16], ["Bi", -2.05, -3.6, 0.12], ["Bi", 2.05, -3.61, 0.13], ["Bi", 0.0, 2.31, -3.7], ["Bi", 2.06, -1.28, -3.69], ["Bi", -2.07, -1.28, -3.71], ["Se", 4.13, 2.33, 1.71]], "-2": [["Se", 0.01, 2.53, 0.56], ["Se", -2.18, -1.28, 0.56], ["Se", 2.2, -1.27, 0.55], ["Se", 2.06, 1.15, -2.96], ["Se", -2.07, 1.16, -2.95], ["Se", -0.02, -2.43, -2.99], ["Se", -2.07, 1.17, 3.3], ["Se", 2.07, 1.18, 3.32], ["Se", -0.01, -2.42, 3.3], ["Bi", -2.04, 3.52, -1.02], ["Bi", 2.03, 3.53, -1.03], ["Bi", -4.08, -0.04, -1.01], ["Bi", 2.06, -3.54, -1.01], ["Bi", -2.05, -3.55, -1.02], ["Bi", 4.11, -0.05, -1.02], ["Se", -4.12, 2.37, 0.52]]}}}, "notes": {"on all the methods": ["Charges from 0 to −4 were calculated, in a supercell of 50 atoms whose images lie 11.0 Å apart. There, at one mean-value k-point, away from Γ, VASP relaxed 58 defect structures with PBEsol, and then, with r²SCAN+rVV10, the best at each charge that the defect held. A relaxation stops, often at its first step in the second functional, once it is predicted to gain under 4 meV more in the first or 8 meV in the second (16 after its first step), and that gain is counted. One that runs out of steps may have up to 50 meV left. The size correction (after Kumagai and Oba) uses a static permittivity of 15 to 82 by axis. Of the structures in PBEsol, 28 began from random distortions, at charges of 0, −1 and −2, and two of these came to no usable end. Where PBEsol left other forms near the best there, the lowest few were relaxed in r²SCAN+rVV10 too. Last, four in PBEsol began from the best structure of a nearby charge. That stage found no clearly lower state that is counted.", "Only the nearest neighbours are listed, so longer bonds may be left out.", "Every value leaves out spin–orbit coupling, which in r²SCAN+rVV10 narrows the host's gap by 0.55 eV (91%).", "The host was relaxed with its symmetry kept. On a coarser k-mesh that both codes took, VASP's gap with the supercell's PAW files differs from our DFT code's in HSE06 by +0.001 eV (+0.1%), and in DD-RSH-CAM by +0.022 eV (+3.0%).", "DD-RSH-CAM's share of exact exchange comes from the electronic permittivity in r²SCAN, and wasn't made self-consistent. Fitted to the screening in the random-phase approximation on r²SCAN's bands, its inverse range is 1.19 Å⁻¹.", "Spin–orbit coupling closes the host's gap in r²SCAN, or nearly does, and may invert its bands, so that gap's change may understate how far the edges move.", "The search can still miss a lower structure. In 91 settled defects of a random sample, twelve further random starting structures at each charge that they held lowered the least energy at some Fermi level by over 0.1 eV in 11, in r²SCAN's first supercell. The median of those falls was 0.4 eV (17% of the gap), and the largest 1.9 eV. Counting unstable charges too, 27 of 424 states fell by over 0.1 eV. This record's values include no such further random structures.", "To scale any error here, 0.1 eV is 12% of this crystal's gap in HSE06. The tests and other runs of ours that the methods' notes cite mostly used earlier builds of the programs."], "on r²SCAN+rVV10": ["Aligned by the mean electrostatic potential, HSE06's valence-band top lies 0.17 eV below r²SCAN+rVV10's, and its conduction-band bottom 0.05 eV above r²SCAN+rVV10's, whose gap is 0.59 eV with the supercell's settings. Unless it is said below, a deep level stays put while those edges move, so its depth changes by that edge's shift.", "With r²SCAN+rVV10, VASP also relaxed the states that are stable or nearly so in a larger supercell, of 95 atoms whose images lie 14.3 Å apart, and corrected them likewise. That changed their energies by +0.11 eV at 0, +0.11 eV at −1 and +0.16 eV at −2. In that cell they and the perfect crystal were last relaxed with four k-points in place of one, which by itself changed their energies by up to 0.11 eV. The results include those changes, while the structures are the first cell's. Any other charge takes the change of the nearest one that was repeated. Counting from the valence-band top, the first cell alone gave (0/−1) not settled; (−1/−2) at 0.01 eV. A still larger cell might move the formation energy by up to as much again, either way.", "The level (0/−1) isn't given: a further hole may well be held like the one before it, but this method can't show how deeply. It isn't known whether the defect can turn positive.", "At a charge of −2, it has 3 Se at 2.59 Å, where Bi had 6 Se at 2.85 to 3.08 Å (of which 3 Se are now 3.79 to 3.85 Å away), and lies 1.0 Å off the site. At a charge of −1, with one unpaired electron and 67% of the atoms' spin on one Ag and three Se, it has 6 Se at 2.70 to 3.14 Å, where Bi had 6 Se at 2.85 to 3.08 Å.", "Where Ag has a partly filled d or f shell, its levels are less sure, since r²SCAN misplaces such a shell.", "These further numbers aren't settled. By r²SCAN+rVV10's own states, at 0, −1 and −2, (0/−1) lies 0.03 eV inside the valence band.", "These numbers aren't settled, and are only for information. With the Fermi level at the valence-band top, the formation energy came out at 1.25 eV or less at a charge of 0. A bound isn't a run's energy, but that of the next charge with a weakly bound carrier added.", "With the Fermi level less than 0.15 eV below the conduction-band bottom its energy is below zero, so it would form until it had pushed the Fermi level back.", "The chemical potentials rest on energies at 0 K in r²SCAN+rVV10, by our DFT code, of the elements, the host and any competing phases, each relaxed within its symmetry and searched for lower magnetic states in small cells. Those phases were picked from lists of known and predicted crystals by earlier calculations and learned potentials' estimates, so one may have been missed. Unmeasured cells that seem to be only the host with a little of the guest weren't counted.", "The potentials depend on a compound of which our lists have no measured structure. If it isn't really so stable, the defect would usually cost less."], "on HSE06": ["Our DFT code then relaxed the perfect cell and four of the defect's structures in HSE06, on the same lattice but without dispersion forces. The perfect cell's atoms moved by up to 0.03 Å, which gained 0.04 eV, and the defect's structures were given the same moves beforehand. The valence-band top and the gap of 0.84 eV are HSE06's by our DFT code for the crystal's own cell, whose atoms were relaxed likewise, but on a k-mesh and with its symmetry kept. That widened the gap by 0.03 eV.", "At each structure's end our DFT code searched for a lower electronic state, with the net spin free. The atoms were held in that search, so it can miss a state that is lower only once they have moved. For the states that count it found none more than 0.03 eV lower.", "With r²SCAN+rVV10, VASP also relaxed the states that are stable or nearly so in a larger supercell, of 95 atoms whose images lie 14.3 Å apart, and corrected them likewise. That changed their energies by +0.11 eV at 0, +0.11 eV at −1 and +0.16 eV at −2. In that cell they and the perfect crystal were last relaxed with four k-points in place of one, which by itself changed their energies by up to 0.11 eV. HSE06 wasn't run in that cell, and its energies at those charges are given the same changes. Any other charge takes the change of the nearest one that was repeated.", "As the Fermi level rises through the gap, the defect's charge goes from 0 to −1, then −2. (0/−1) is shallow: no deeper state of its hole was found, and a hydrogen-like model with a calculated band mass of 0.32 free-electron masses binds it by under 0.01 eV. (−1/−2) is shallow: no deeper state of its hole was found, and a hydrogen-like model with a calculated band mass of 0.32 free-electron masses binds it by under 0.01 eV. No positive state was found to be stable in the gap.", "Counting from the valence-band top, the study from r²SCAN+rVV10's energies, in HSE06's gap of 0.81 eV on r²SCAN's structure, has (0/−1) not settled; (−1/−2) at 0.06 eV.", "At a charge of −2, it has 3 Se at 2.61 Å, where Bi had 6 Se at 2.84 to 3.07 Å (of which 3 Se are now 3.81 to 3.85 Å away), and lies 1.0 Å off the site.", "At a charge of 0 it can rearrange, but the best such structure that was found misses being stable by 0.22 eV where it comes nearest: it has 6 Se at 2.58 to 3.14 Å, where Bi had 6 Se at 2.84 to 3.07 Å.", "The defect's own relaxation in HSE06 gained 0.02 eV at 0, 0.02 eV at −1 and 0.02 eV at −2.", "Where Ag has a partly filled d or f shell, its levels are less sure, since its starting structures and spins come from semilocal functionals, and a hybrid too can misplace such a shell. No run was made at a positive charge, since the search stops where PBEsol shows no level of the defect's own for more holes, so such a state isn't ruled out.", "A shallow level's depth isn't the hybrid's own, since the model takes the mass and permittivity that the study in r²SCAN used."], "on DD-RSH-CAM": ["Our DFT code then relaxed the perfect cell and four of the defect's structures in DD-RSH-CAM, on the same lattice but without dispersion forces. The perfect cell's atoms moved by up to 0.01 Å, which gained 0.01 eV, and the defect's structures were given the same moves beforehand. The valence-band top and the gap of 0.75 eV are DD-RSH-CAM's by our DFT code for the crystal's own cell, whose atoms were relaxed likewise, but on a k-mesh and with its symmetry kept. That widened the gap by 0.02 eV. DD-RSH-CAM's share of exact exchange falls from 100% at short range to 6% at long range, which is the inverse of the crystal's electronic permittivity, and is half way between at 0.4 Å.", "At each structure's end our DFT code searched for a lower electronic state, with the net spin free. The atoms were held in that search, so it can miss a state that is lower only once they have moved. For the states that count it found none more than 0.03 eV lower.", "With r²SCAN+rVV10, VASP also relaxed the states that are stable or nearly so in a larger supercell, of 95 atoms whose images lie 14.3 Å apart, and corrected them likewise. That changed their energies by +0.11 eV at 0, +0.11 eV at −1 and +0.16 eV at −2. In that cell they and the perfect crystal were last relaxed with four k-points in place of one, which by itself changed their energies by up to 0.11 eV. DD-RSH-CAM wasn't run in that cell, and its energies at those charges are given the same changes. Any other charge takes the change of the nearest one that was repeated.", "As the Fermi level rises through the gap, the defect's charge goes from 0 to −1, then −2. (0/−1) is shallow: no deeper state of its hole was found, and a hydrogen-like model with a calculated band mass of 0.32 free-electron masses binds it by under 0.01 eV. (−1/−2) is shallow: no deeper state of its hole was found, and a hydrogen-like model with a calculated band mass of 0.32 free-electron masses binds it by under 0.01 eV. No positive state was found to be stable in the gap.", "Counting from the valence-band top, the study from r²SCAN+rVV10's energies, in HSE06's gap of 0.8 eV, has (0/−1) not settled; (−1/−2) at 0.06 eV. That puts (−1/−2) 0.75 eV below HSE06's conduction-band bottom.", "At a charge of −2, it has 3 Se at 2.62 Å, where Bi had 6 Se at 2.85 to 3.08 Å (of which 3 Se are now 3.80 to 3.85 Å away), and lies 1.0 Å off the site.", "At a charge of 0 it can rearrange, but the best such structure that was found misses being stable by 0.47 eV where it comes nearest: it has 6 Se at 2.60 to 3.14 Å, where Bi had 6 Se at 2.85 to 3.08 Å.", "The defect's own relaxation in DD-RSH-CAM gained 0.02 eV at 0, 0.03 eV at −1 and 0.03 eV at −2.", "Where Ag has a partly filled d or f shell, its levels are less sure, since its starting structures and spins come from semilocal functionals, and a hybrid too can misplace such a shell. No run was made at a positive charge, since the search stops where PBEsol shows no level of the defect's own for more holes, so such a state isn't ruled out.", "These further numbers aren't settled. Another state at a charge of 0 isn't counted, since a carrier has a wide orbital, which in so small a cell gains too much by exchange with itself. If it is counted, then by DD-RSH-CAM's own states, at 0, −1 and −2, (0/−1) lies 0.21 eV inside the valence band. The energy of so spread a hole depends on the cell. At its one k-point, the perfect crystal's highest filled level lies 0.35 eV below the valence-band top, and the hole gains up to 0.11 eV by exchange with itself.", "A shallow level's depth isn't the hybrid's own, since the model takes the mass and permittivity that the study in r²SCAN used."]}, "run_times": ["HSE06 single point, with a search for lower states, in our DFT code (50 atoms): 274 s on 8 vCPUs (AMD EPYC).", "HSE06 relaxation, with a search for lower states, in our DFT code, 5 runs (50 atoms): 186 to 1,807 s each on 8 vCPUs (AMD EPYC, Intel Xeon).", "HSE06 band edges of the host in our DFT code, 2 runs (5 atoms): 9 s each on 16 vCPUs (Intel Xeon).", "HSE06 relaxation of the host's own cell in our DFT code (5 atoms): 45 s on 8 vCPUs (Intel Xeon).", "DD-RSH-CAM single point, with a search for lower states, in our DFT code (50 atoms): 323 s on 8 vCPUs (AMD EPYC).", "DD-RSH-CAM relaxation, with a search for lower states, in our DFT code, 5 runs (50 atoms): 380 to 4,594 s each on 8 vCPUs (AMD EPYC, Intel Xeon).", "DD-RSH-CAM band edges of the host in our DFT code, 2 runs (5 atoms): 9 to 12 s each on 16 vCPUs (Intel Xeon).", "DD-RSH-CAM relaxation of the host's own cell in our DFT code (5 atoms): 32 s on 8 vCPUs (AMD EPYC).", "HSE06 single point of a reference in our DFT code, 2 runs (1 to 2 atoms): 9 to 69 s each on 8 vCPUs (AMD EPYC, Intel Xeon).", "r²SCAN+rVV10 single point, with a search for lower states, in our DFT code, 3 runs (50 atoms): 61 to 190 s each on 8 vCPUs (AMD EPYC, Intel Xeon).", "r²SCAN+rVV10 single point of a reference in our DFT code, 2 runs (1 to 2 atoms): 4 to 14 s each on 8 vCPUs (AMD EPYC, Intel Xeon)."]}